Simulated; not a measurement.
{"formula": "BaSrZnN2", "space_group": "I4mm", "property": "orbital make-up of the electronic states", "method": {"name": "r²SCAN, with Löwdin's projections of the states", "program": "our DFT code", "known_error": "In our tests on 61 crystals, our DFT code and VASP agreed within 0.05 eV on a centre and 1 point on a share nine times in ten, but another choice of orbitals often changes a share by 10 to 60% of itself, and typically moves a centre by 0.1 eV, or by 0.3 for an early metal's d and 0.7 for a metal's p."}, "notes": ["Our DFT code projects the states on free atoms' orbitals, made orthogonal by Löwdin's method, and our own script averages over energy, so counts and shares are approximate.", "A shell's centre is the mean energy of the middle 80% of its filled states, over all its element's atoms, and its marks are the means around their 10% and 90% points. Its count includes its share of the bonds, so a formally empty shell has one too.", "What a shell has below the lowest energy that is counted, as in the 2s bands of N, O and F, is left out, so its count can be short.", "In our tests against measurement (in arXiv:1505.05245 and arXiv:2007.11150), r²SCAN put the d states of Zn and Cd 1.6 to 3.2 eV too high.", "Energies are from the valence-band top, and states are counted down to −12 eV, or −17 for Ba 5p and Zn 3d. A shell may have gaps between its marks, so its centre is a mean and needn't be a level. Weight in a distant band can pull a mark far out, and the centre too.", "The shares of the highest filled and the lowest empty state are means over any states that are degenerate with them. Those within 0.3 eV can differ, since a flatter band nearby can outweigh that state.", "The rest of the states lies in shells that aren't named, such as most elements' outer s, or in no orbital, as between the atoms. Most metals' empty p shells aren't projected on, so their neighbours' counts and shares take in part of that weight.", "The empty d shells of Ba and Sr are projected on for the shares, and not for the counts.", "The d shells of Ba and Sr are wide enough to take in part of the neighbours' states, so their weight in the filled states can be too high.", "These states are calculated without spin–orbit coupling, which would split Ba 5p."], "values": {"filled_shells": {"Ba 5p": {"electrons_per_atom": 5.9, "centre_eV": -12.13, "lower_mark_eV": -13.7, "upper_mark_eV": -11.0}, "Zn 3d": {"electrons_per_atom": 9.9, "centre_eV": -6.95, "lower_mark_eV": -7.1, "upper_mark_eV": -6.8}, "N 2p": {"electrons_per_atom": 4.7, "centre_eV": -1.57, "lower_mark_eV": -3.5, "upper_mark_eV": -0.4}}, "shares_within_0.3_eV_of_the_valence_band_top_percent": {"N 2p": 80, "Ba 5d": 6, "Sr 4d": 4, "Zn 3d": 3, "the rest": 7}, "shares_within_0.3_eV_of_the_conduction_band_bottom_percent": {"Ba 5d": 39, "Sr 4d": 34, "N 2p": 13, "Zn 3d": 1, "the rest": 13}, "shares_of_the_highest_filled_state_percent": {"N 2p": 89, "Zn 3d": 3, "Sr 4d": 2, "Ba 5d": 1, "the rest": 6}, "shares_of_the_lowest_empty_state_percent": {"Ba 5d": 40, "Sr 4d": 37, "N 2p": 16, "the rest": 7}}, "structure": {"cell": {"a": 4.03, "c": 12.841}, "sites": [["Ba", "2a", 0, 0, 0], ["Sr", "2a", 0, 0, 0.3144], ["Zn", "2a", 0, 0, 0.6547], ["N", "2a", 0, 0, 0.5131], ["N", "2a", 0, 0, 0.7963]], "relaxed_in": "r²SCAN", "starting_structure": "a calculated one from the Open Quantum Materials Database"}, "ground_state": {"method": "r²SCAN", "program": "our DFT code", "energy_above_hull_meV_per_atom": 33, "magnetic_order": "none"}, "notes_on_the_results": {"notes": ["The highest energy at which Ba 5p holds most of the states is −11.00 eV, and the next band begins 3.90 eV above that.", "The remaining notes are on the crystal's structure and ground state.", "At its size, the gap in r²SCAN is typically 20 to 40% too narrow, by our tests, and can be under half the real one."]}, "run_times": {"this_property": ["Our DFT code, r²SCAN single point with density of states, 2 runs (5 atoms, 8×8×8 k-mesh, 15×15×15 k-mesh for the density of states): 37 to 38 s each on 4 vCPUs (AMD EPYC).", "Of these, the runs added for the analysis of the shells (methods run: r²SCAN) used 2.5 vCPU-minutes.", "Of these, the runs added for the analysis of the band edges (methods run: r²SCAN) used 2.5 vCPU-minutes.", "A calculation may also rest on runs that weren't added for it."]}}